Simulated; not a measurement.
{"formula": "KCaUCl6", "space_group": "P-31c", "property": "relaxed structure and formation energy", "method": {"name": "r²SCAN+U (U = 1 eV on uranium)", "program": "dft", "known_error": "On oxides and halides of Ce and uranium in our tests, it missed measured formation enthalpies by 0.04 eV per atom on average."}, "notes": ["A learned potential took the relaxation's first steps, and DFT finished it. No distortion of lower symmetry was looked for, except any that an order of spins or orbitals brings, so the crystal may be unstable against one.", "The values with spin–orbit coupling rest on a further run, with no atom moved and the spins started along c. All the others leave it out.", "The hull is built from a list of measured and predicted phases of these elements, in the same method. Most of those were relaxed by a learned potential and then loosely by DFT, which in a few left the potential's cell as it was.", "The energies of the metals with a U, and of O₂, F₂ and Cl₂, each have a shift that is fitted to measured formation enthalpies.", "The formation energy is relative to bcc K, fcc Ca, uranium's fitted energy and Cl₂'s fitted energy.", "Our list of phases has no other structure of this formula, so none was compared.", "The moments on uranium are the spins alone, without the orbital moment, which opposes the spin and is usually as large or larger. The real moments on uranium, and their order, may be quite different, or they may vanish.", "Uranium has no stable isotope, so this crystal is radioactive.", "The formation energy isn't corrected for spin–orbit coupling.", "In our tests on UO₂, CeO₂ and CeF₃, the gap in r²SCAN+U was about 1 to 3 eV too narrow (against the measured gaps in Chen and Kaltsoyannis, J. Phys. Chem. C 126, 11426, 2022; Lukens et al., Chemical Science, 2023; and Itoh et al., Journal of Luminescence, 2009).", "With spin–orbit coupling a gap in r²SCAN+U is usually too narrow, so it needn't be nearer the real one than the gap without.", "r²SCAN+U can choose the wrong magnetic order, or give one to a crystal that really has none."], "caution": "Some of these results are doubtful; see the notes after them.", "values": {"formation_energy_eV_per_atom": -2.414, "energy_above_hull_meV_per_atom": 33, "band_gap_eV": 2.54, "gap_is_direct": true, "least_direct_gap_eV": 2.54, "density_g_per_cm3": 2.96, "volume_Å3_per_atom": 33.02, "magnetic_order": "ferromagnetic", "kind_of_order_is_decided_in_this_method": false, "net_moment_μB_per_formula_unit": 3.0, "band_gap_with_spin_orbit_eV": 2.31, "dimensions_of_bonding": 3, "is_polar": false, "nearest_neighbours_Å": {"Ca–Cl": 2.74, "U–Cl": 2.78, "K–Cl": 3.17}, "neighbours": {"K": "6 Cl at 3.17 Å [KCl₆ octahedron]", "Ca": "6 Cl at 2.74 Å [CaCl₆ octahedron, angles 83 to 94°]", "U": "6 Cl at 2.78 Å [UCl₆ octahedron, angles 81 to 94°]", "Cl": "1 Ca at 2.74 Å, 1 U at 2.78 Å and 1 K at 3.17 Å"}, "lowest_mixture_of_other_formulas": [{"formula": "KUCl4", "space_group": "Pnma", "share_of_atoms": 0.667, "formation_energy_eV_per_atom": -2.308, "structure_is_from": "our own calculations"}, {"formula": "CaCl2", "space_group": "Pbcn", "share_of_atoms": 0.333, "formation_energy_eV_per_atom": -2.724, "structure_is_from": "the Materials Project"}], "energy_above_that_mixture_meV_per_atom": 33}, "structure": {"cell": {"a": 7.222, "c": 13.157}, "sites": [["K", "2b", 0, 0, 0], ["Ca", "2c", "1/3", "2/3", 0.25], ["U", "2d", "2/3", "1/3", 0.25], ["Cl", "12i", 0.0039, 0.3667, 0.1343]], "relaxed_in": "r²SCAN+U (U = 1 eV on uranium)", "before_relaxation": {"source": "a calculated one from the Alexandria database", "space_group": "P-31c", "cell": {"a": 7.246, "c": 13.52}, "sites": [["K", "2b", 0, 0, 0], ["Ca", "2c", "1/3", "2/3", 0.25], ["U", "2d", "2/3", "1/3", 0.25], ["Cl", "12i", 0.0007, 0.367, 0.1371]]}}, "notes_on_the_results": {"notes": ["Through its 6 Cl, Ca shares edges with 3 U. Through its 6 Cl, U shares edges with 3 Ca. That count leaves out K.", "The magnetic order is undecided, since the lowest states are too close to rank with confidence. The spins lie 7.2 Å or more apart and hardly couple, so they would be paramagnetic at all but the lowest temperatures.", "Occupations of the f shells' natural orbitals, out of 1 for each spin, with U = 1 eV on uranium: U, majority 1.00 × 3, 0.05, 0.04 × 2, 0.00 and minority 0.04, 0.03 × 2, 0.01 × 3, 0.00. These 5f orbitals are found without spin–orbit coupling, which would mix them, so the real states are combinations of them.", "The electrons with a U may settle in several states, and this is the lowest that a search found in this cell.", "The band gap is direct, at M. Both edges of the gap belong to the majority spin. The valence bands are as high at a point near k = (0.33, 0.28, 0), to within 0.01 eV. Here k is in the reciprocal axes of the conventional cell."]}, "run_times": {"relaxation_and_ground_state": ["The learned potential PET-OMat, first guess at the structure, which DFT may not use (18 atoms): 8 s on 4 vCPUs (AMD EPYC).", "r²SCAN+U single point, 8 runs (18 atoms): from 37 s (12 k-points, light settings) to 2.4 min (32 k-points, spin-polarised) on 4 vCPUs (Intel Xeon), summing to 8.3 min.", "r²SCAN+U single point, 10 runs (spin-polarised): from 9 s (36 atoms, 6 k-points, light settings) to 4.3 min (18 atoms, 32 k-points) on 16 vCPUs, summing to 15 min.", "r²SCAN+U search for the lowest filling of the orbitals, 2 runs (18 atoms, 2×2×2 k-mesh, spin-polarised, light settings): 34 s to 17 min each on 4 vCPUs (Intel Xeon).", "r²SCAN+U single point, with its SCF unconverged, 3 runs (18 atoms, 32 k-points, spin-polarised): 13 to 20 min each on 4 vCPUs (Intel Xeon), summing to 52 min.", "r²SCAN+U relaxation (18 atoms, 32 k-points, spin-polarised, 7 steps): 3.5 min on 16 vCPUs (Intel Xeon).", "r²SCAN+U single point with band energies, 3 runs (18 atoms, spin-polarised): from 33 s (12 k-points, bands at 11 k-points) to 59 s (75 k-points, bands at 12 k-points) on 16 vCPUs (Intel Xeon), summing to 2.5 min.", "r²SCAN+U+SOC single point with band energies, 2 runs (18 atoms, 12 k-points): 2.3 min (bands at 11 k-points) and 21 min (with a search for the band edges over many further k-points) on 16 vCPUs (Intel Xeon).", "Together these used 17 vCPU-hours."]}}